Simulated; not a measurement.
{"formula": "Re2C", "space_group": "P6_3/mmc", "property": "the thermal expansion, the Grüneisen parameter, and the volume and bulk modulus when warm", "method": {"name": "quasi-harmonic phonons, starting from the crystal as relaxed in r²SCAN", "program": "The DFT code; the learned potential PET-OMAD; the learned potential PET-MAD; the learned potential PET-OMat", "settings": {"functional": "PBEsol", "axes": false}, "run_in": "PBEsol", "by_quantity": ["bulk modulus: PBEsol, Reuss's bound at 300 K, on the crystal relaxed again in that", "Grüneisen parameter: PBEsol, quasi-harmonic to first order, at 300 K, on the crystal relaxed again in that", "heat capacity: PBEsol, quasi-harmonic to first order, at constant pressure, with the electrons' part, if any, at 300 K, on the crystal relaxed again in that", "linear thermal expansion: PBEsol, quasi-harmonic to first order, at 300 K, on the crystal relaxed again in that; a mean over directions", "mean linear thermal expansion: PBEsol, quasi-harmonic to first order, on the crystal relaxed again in that; a mean over directions"], "in_general": "Phonons at a few wavevectors are calculated with the crystal pulled and pushed, after relaxing it in the chosen functional. Grüneisen's relation gives the expansion, at the volume of 0 K. Further anharmonicity and magnetic disorder are left out. For 50 simple crystals at 300 K, PBEsol and r²SCAN were typically 5–10% off measurement, and one time in ten a quarter off (Adachi, 2009; Corruccini and Gniewek, 1961; others). The DFT code gives the forces and stresses. Our own scripts take the compliance and the phonons by finite differences, and sum over the modes. Learned potentials, on structures that they relaxed, usually guide the choice of wavevectors and swelling.", "caveats": ["Learned potentials only chose its wavevectors and screened its stability.", "This first-order formula was chosen here over the full quasi-harmonic one because it matched measured expansions better, and this crystal may have been among those compared."]}, "values": {"mean_linear_thermal_expansion_at_300_K_by_PBEsol_in_10⁻⁶/K": 3.9, "mean_linear_thermal_expansion_from_300_to_1000_K_by_PBEsol_in_10⁻⁶/K": 4.6, "mean_Grüneisen_parameter_at_300_K_by_PBEsol": 1.69, "thermal_pressure_coefficient_at_300_K_by_PBEsol_in_MPa/K": 4.88, "Reuss_bulk_modulus_at_300_K_by_PBEsol_in_GPa": "417.0 (and 426.0 at 0 K without vibrations)", "heat_capacity_at_constant_pressure_at_300_K_by_PBEsol_in_J/(K·mol_of_atoms)": 20.0, "volume_at_300_K_with_vibrations_by_PBEsol_in_Å³_per_atom": "11.45 (and 11.39 without them)", "mean_linear_thermal_expansion_at_300_K_in_the_full_quasi-harmonic_approximation_by_PBEsol_in_10⁻⁶/K": 3.9, "share_of_the_positive_part_of_the_expansion_at_300_K_that_modes_with_a_negative_Grüneisen_parameter_cancel_by_PBEsol_in_%": 0}, "structure": {"cell": {"a": 2.846, "c": 9.848}, "sites": [["Re", "4f", "1/3", "2/3", 0.6083], ["C", "2c", "1/3", "2/3", 0.25]], "relaxed_in": "r²SCAN", "starting_structure": "a calculated one from the Materials Project"}, "notes_on_the_results": {"notes": ["Thermal expansion, quasi-harmonic to first order, in the DFT code with PBEsol, after relaxing the crystal again in that method, to 11.39 Å³ per atom. The phonons are frozen waves at 4 special wavevectors, in supercells of up to 24 atoms, with the crystal pulled and pushed by up to 0.8%. The wavevectors were chosen by the learned potentials PET-OMAD and PET-MAD, which give 4.1 and 2.3 × 10⁻⁶/K for the mean coefficient, on structures that the potentials relaxed and DFT didn't. In our tests such a set typically missed a denser one's mean coefficient by 1%, and one time in ten by 4%.", "At 300 K the mean linear coefficient is 3.9 × 10⁻⁶/K. The mean coefficient is 1.8 at 100 K, 3.2 at 200 K, 4.3 at 400 K, 4.5 at 500 K, 4.7 at 700 K, 4.9 at 1000 K and 4.9 at 1300 K, and averages 4.6 from 300 to 1000 K. The modes and the stiffness are kept as at 0 K, so a real crystal's coefficient usually rises further when hot.", "At 300 K the coefficient is the mean Grüneisen parameter, 1.69, times the heat capacity, 2.89 J/(K cm³), over three times the bulk modulus, 420.3 GPa by Reuss's bound, all at the volume that zero-point motion gives at 0 K. The first two multiply to the thermal pressure coefficient, by which the pressure rises at fixed volume: 4.88 MPa/K. The full quasi-harmonic approximation, which lets the crystal soften as it swells and here, as a simplification, takes each frequency as a straight line in the strain, gives 3.9 × 10⁻⁶/K, which is no surer.", "The lowest third of the modes, at 158 cm⁻¹ on average and with 99% of their kinetic energy on Re, have a Grüneisen parameter of 1.56, and add 1.4 × 10⁻⁶/K to the mean coefficient. For the middle third (220 cm⁻¹, 99% on Re) those are 1.77 and 1.5, and for the highest (619 cm⁻¹, 98% on C) 1.80 and 0.9. In our test, a finer set of wavevectors typically moved such a parameter by under 0.1, but by up to 0.4, and a frequency by up to 6%. No mode at these wavevectors has a negative Grüneisen parameter.", "Zero-point motion changes the static crystal's volume by +0.36%, and warming to 300 K by a further +0.20%, which makes 11.45 Å³ per atom. That takes the bulk modulus from the static crystal's 426.0 GPa to 417.0. The heat capacity at 300 K is 19.9 J/(K·mol of atoms) at constant volume, and 20.0 at constant pressure. Of each, 0.2 is the electrons'.", "The calculated modes' frequencies follow, in cm⁻¹ at the volume of 0 K, with each one's Grüneisen parameter under an even pressure in brackets. At A, which stands for 6.2% of the zone: 4 × 64 (1.44), 2 × 114 (1.60), 4 × 163 (1.43), 2 × 262 (1.69), 4 × 580 (1.67), 2 × 625 (2.12). At q = (1/4, 0, 1/2), which stands for 37.5% of the zone: 2 × 127 (1.36), 2 × 131 (1.47), 2 × 185 (1.81), 2 × 189 (1.46), 2 × 205 (1.74), 2 × 250 (1.67), 2 × 591 (2.25), 2 × 592 (1.61), 2 × 642 (1.51). At L, which stands for 18.8% of the zone: 2 × 152 (1.44), 2 × 166 (1.74), 2 × 196 (1.65), 2 × 196 (1.80), 2 × 226 (2.22), 2 × 237 (1.72), 2 × 585 (2.29), 2 × 612 (1.56), 2 × 699 (1.39). At q = (1/4, 1/4, 1/2), which stands for 37.5% of the zone: 2 × 163 (1.74), 2 × 183 (1.61), 2 × 193 (1.56), 2 × 217 (1.81), 2 × 218 (2.07), 2 × 238 (1.58), 2 × 571 (2.38), 2 × 633 (1.53), 2 × 674 (1.42). Here q is in the reciprocal axes of the conventional cell.", "In DFT the crystal is stable at the wavevectors that were calculated, near the volume that zero-point motion gives it, and hasn't been tested elsewhere. The electrons are smeared by 0.25 eV, which can hide an instability that comes from states near the Fermi level. The crystal is stable throughout the zone in the learned potentials PET-OMAD, PET-MAD and PET-OMat, on structures that the potentials relaxed and DFT didn't. Left out are defects, melting and other changes of phase, and any anharmonicity beyond the modes' shift with strain."], "on_the_method": {"caveats": ["The wavevectors were chosen by the learned potentials PET-OMAD and PET-MAD, which give 4.1 and 2.3 × 10⁻⁶/K for the mean coefficient, on structures that the potentials relaxed and DFT didn't. In our tests such a set typically missed a denser one's mean coefficient by 1%, and one time in ten by 4%.", "For the middle third (220 cm⁻¹, 99% on Re) those are 1.77 and 1.5, and for the highest (619 cm⁻¹, 98% on C) 1.80 and 0.9. In our test, a finer set of wavevectors typically moved such a parameter by under 0.1, but by up to 0.4, and a frequency by up to 6%."]}}, "run_times": {"this_calculation": ["PBEsol single point, 22 runs: from 4 s (6 atoms, 192 k-points) to 30 s (12 atoms, 216 k-points) on 4 vCPUs (AMD EPYC), summing to 5.8 min.", "PBEsol single point, 12 runs (24 atoms): from 11 s to 54 s (both of those: 96 k-points) on 16 vCPUs, summing to 4.4 min.", "PBEsol relaxation, 2 runs (6 atoms): 8 s (676 k-points, 6 steps) and 8 s (1,445 k-points, 4 steps) on 4 vCPUs (AMD EPYC).", "The learned potential PET-OMAD, relaxation, and quasi-harmonic phonons in supercells (6-atom unit cell): 46 s on 4 vCPUs (AMD EPYC).", "The learned potential PET-MAD, relaxation, and quasi-harmonic phonons in supercells (6-atom unit cell): 56 s on 4 vCPUs (AMD EPYC).", "The learned potential PET-OMat, relaxation, and quasi-harmonic phonons in supercells (6-atom unit cell): 46 s on 4 vCPUs (AMD EPYC).", "Together these used 1.7 vCPU-hours."]}}